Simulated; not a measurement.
{"formula": "Cs4CrCl6", "space_group": "P4/mnc", "property": "relaxed structure and formation energy", "method": {"name": "r²SCAN+U+rVV10 (U = 1 eV on Cr)", "program": "dft", "known_error": "On oxides and halides with a U in our tests, it missed measured formation enthalpies by 0.03 eV per atom and volumes by 2% on average. Its competing phases and elements may have used any of our builds. Put on one zero, their energies agreed within 0.13 meV per atom in nine of ten, but about one magnetic run in fifty ended in another state."}, "notes": ["The hull is built from a list of measured and predicted phases of these elements, in the same method. Most of those were relaxed by a learned potential and then loosely by DFT, which in a few left the potential's cell as it was.", "The energies of the metals with a U, and of O₂, F₂ and Cl₂, each have a shift that is fitted to measured formation enthalpies.", "A label such as Cl1 counts that element's sites, in the structure's order.", "The formation energy is relative to bcc Cs, Cr's fitted energy and Cl₂'s fitted energy.", "Our list of phases has no other structure of this formula, so none was compared.", "In our tests on five chlorides and bromides, the gap in r²SCAN with a U was up to 1.5 eV too narrow.", "r²SCAN+U+rVV10 can choose the wrong magnetic order, or give one to a crystal that really has none."], "caution": "Some of these results are doubtful; see the notes after them.", "structure": {"cell": {"a": 9.024, "c": 9.468}, "sites": [["Cs", "8g", 0.154, 0.654, 0.25], ["Cr", "2a", 0, 0, 0], ["Cl", "4e", 0, 0, 0.2523], ["Cl", "8h", 0.1071, 0.2799, 0]], "relaxed_in": "r²SCAN+U+rVV10 (U = 1 eV on Cr)", "before_relaxation": {"source": "a guess, made by putting other elements into a known structure and scaling its cell", "space_group": "P4/mnc", "cell": {"a": 9.302, "c": 9.662}, "sites": [["Cs", "8g", 0.1724, 0.6724, 0.25], ["Cr", "2a", 0, 0, 0], ["Cl", "4e", 0, 0, 0.2671], ["Cl", "8h", 0.0883, 0.2829, 0]]}}, "values": {"formation_energy_eV_per_atom": -2.012, "energy_above_hull_meV_per_atom": 61, "band_gap_eV": 1.52, "gap_is_direct": false, "least_direct_gap_eV": 1.56, "density_g_per_cm3": 3.43, "volume_Å3_per_atom": 35.04, "magnetic_order": "ferromagnetic", "kind_of_order_is_decided_in_this_method": false, "net_moment_μB_per_formula_unit": 4.0, "dimensions_of_bonding": 3, "is_polar": false, "nearest_neighbours_Å": {"Cr–Cl": 2.39, "Cs–Cl": 3.39}, "neighbours": {"Cs": "8 Cl (6 at 3.39 to 3.42 and 2 at 4.14 Å), 1 Cs at 3.93 Å and 2 Cr at 4.16 Å", "Cr": "6 Cl (2 at 2.39 and 4 at 2.70 Å, the nearest two 180° apart) [CrCl₆ octahedron, uneven bonds]", "Cl1": "1 Cr at 2.39 Å and 4 Cs at 3.42 Å", "Cl2": "1 Cr at 2.70 Å and 6 Cs (2 at 3.39, 2 at 3.40 and 2 at 4.14 Å)"}, "lowest_mixture_of_other_formulas": [{"formula": "Cs2CrCl4", "space_group": "Cmce", "share_of_atoms": 0.636, "formation_energy_eV_per_atom": -1.952, "structure_is_by_analogy": true}, {"formula": "CsCl", "space_group": "Pm-3m", "share_of_atoms": 0.364, "formation_energy_eV_per_atom": -2.285, "structure_is_from": "the Materials Project"}], "energy_above_that_mixture_meV_per_atom": 61}, "notes_on_the_results": {"notes": ["DFT reaches this structure both by itself and after a learned potential has taken the relaxation's first steps. No distortion of lower symmetry was looked for, except any that an order of spins or orbitals brings, so the crystal may be unstable against one.", "The magnetic order is undecided, since the lowest states are too close to rank with confidence. The spins lie 7.9 Å or more apart and hardly couple, so they would be paramagnetic at all but the lowest temperatures.", "The gap depends on the order: in r²SCAN+U+rVV10 and on the same k-points, another state, with opposed spins and no net moment, has a gap that is 0.05 eV wider.", "Occupations of the d shells' natural orbitals, out of 1 for each spin, with U = 1 eV on Cr: Cr, majority 0.99 × 4, 0.25 and minority 0.15, 0.08, 0.04 × 2, 0.03.", "The electrons with a U may settle in several states, and this is the lowest that a search found in this cell.", "The band gap is indirect, from A to Γ. Both edges of the gap belong to the majority spin. The least direct gap within one spin lies at Γ."]}, "run_times": {"relaxation_and_ground_state": ["The learned potential PET-OMat, first guess at the structure, which DFT may not use (22 atoms): 7 s on 4 vCPUs (Intel Xeon).", "r²SCAN+U+rVV10 single point, 7 runs (spin-polarised): from 8 s (22 atoms, 3×3×3 k-mesh, light settings) to 23 s (44 atoms, 8 k-points, light settings) on 16 vCPUs (Intel Xeon), summing to 1.9 min.", "r²SCAN+U+rVV10 single point, 3 runs (22 atoms, spin-polarised, light settings): from 27 s (8 k-points) to 44 s (16 k-points) on 4 vCPUs (Intel Xeon), summing to 1.8 min.", "r²SCAN+U+rVV10 search for the lowest filling of the orbitals, 3 runs (22 atoms, 4 k-points, spin-polarised, light settings): 45 to 55 s each on 4 vCPUs (Intel Xeon), summing to 2.6 min.", "r²SCAN+U+rVV10 relaxation, 4 runs (22 atoms, spin-polarised): from 23 s (54 k-points, 2 steps) to 86 s (8 k-points, 6 steps) on 16 vCPUs (Intel Xeon), summing to 2.6 min.", "r²SCAN+U+rVV10 single point with band energies, 2 runs (22 atoms, 54 k-points, spin-polarised): 21 s (bands at 28 k-points) and 76 s (bands at 52 k-points) on 16 vCPUs.", "Together these used 2.0 vCPU-hours."]}}